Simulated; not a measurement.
{"formula": "Ca2YScTe4", "space_group": "P2/m", "property": "Bader charges", "method": {"name": "r²SCAN+rVV10, with Bader's analysis of the density", "program": "our DFT code", "known_error": "In our tests on over 100 crystals, our DFT code's and VASP's mean charges of an element differed by 0.01 e in the median, and by about 0.3 e at most, in perchlorates, where our DFT code's match a calculation with all the electrons."}, "notes": ["A Bader charge is not an oxidation state: in a salt it's usually smaller, and in an alloy it also counts how the atoms share the space.", "Our own script averages the atoms' charges, and gives any maximum of the density on a bond between two like atoms of a non-metal or metalloid to those atoms.", "Electrons between the atoms, as in an electride, count as an atom's unless the density has a maximum there.", "The values leave out spin–orbit coupling."], "values": {"mean_charges_e": {"Ca": 1.41, "Y": 1.71, "Sc": 1.55, "Te": -1.52}, "mean_basin_volumes_Å3": {"Ca": 14.5, "Y": 16.9, "Sc": 13.3, "Te": 43.5}}, "structure": {"cell": {"a": 7.485, "b": 4.321, "c": 7.621, "beta": 109.06}, "sites": [["Ca", "1a", 0, 0, 0], ["Ca", "1e", 0.5, 0.5, 0], ["Y", "1f", 0, 0.5, 0.5], ["Sc", "1g", 0.5, 0, 0.5], ["Te", "2m", 0.2543, 0, 0.7421], ["Te", "2n", 0.2608, 0.5, 0.2629]], "relaxed_in": "r²SCAN+rVV10", "starting_structure": "a calculated one from the Alexandria database"}, "ground_state": {"method": "r²SCAN+rVV10", "program": "our DFT code", "energy_above_hull_meV_per_atom": 51, "magnetic_order": "none"}, "run_times": {"this_property": ["Our DFT code, r²SCAN+rVV10 single point with Bader charges (8 atoms, 384 k-points): 15 s on 16 vCPUs (AMD EPYC)."]}}